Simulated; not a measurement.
{"material": "amorphous Ga₀.₈Zn₀.₂O₁.₄ on InP", "family": "amorphous insulators on silicon, germanium and other cubic channels", "design": {"channel": "InP", "host": "Ga", "guest": "Zn", "share": 0.2, "nitrogen": 0}, "what": "one periodic stack of amorphous Ga₀.₈Zn₀.₂O₁.₄ and InP(001), with two interfaces", "formula": "Ga60In48Zn15O117P40", "method": "A stack is periodic, with two abrupt interfaces on InP(001), and has no native oxide, interlayer, hydrogen or fixed charge. Both of the channel's faces end in In. The insulator has just enough extra anions to take the electrons of the faces' cut bonds. The insulator was melted and quenched between the faces by the learned potential PET-MAD, with every mass set to 25 u, under restraints that keep the channel whole, its back bonds free of anions, the anions apart and the film unpolarised. Then r²SCAN relaxed it for up to about eight steps at one k-point, with the channel's inner planes held, and lined up the two sides by the potentials at their atoms. The insulator's edges are medians over 6 cells of the glass alone, which PET-MAD quenched and r²SCAN relaxed. They are from PBE0 with 1/ε∞ of exact exchange, in one snapshot of PET-MAD's zero-point and 300 K vibrations. The channel's edges are HSE06's at r²SCAN's lattice, with the valence edge raised as spin–orbit coupling raises r²SCAN's. The code is our DFT code, but for the channel's lattice and spin–orbit shift and the glass's ε∞, which are VASP's.", "check_against_measurements": {"summary": "This method failed its check, against internal photoemission from one group on 12 channels and photoemission from seven groups on silicon. Between channels, a change in the insulator's conduction edge over the channel's valence edge was 0.68 eV off (root mean square), where 0.5 was allowed and predicting no change gives 0.70. A change of insulator was 0.69 eV off for electrons, against 0.64, and 0.87 for holes, against 0.92. Without silica, both were about twice as far off as predicting no change. Against internal photoemission, the conduction edges of insulators other than silica lay 0.5 eV too low on silicon, on average, and 0.5 eV too high on germanium. Barriers for holes were 0.7 eV too high on average, and Al₂O₃'s and HfO₂'s on silicon 0.9 to 2.3 eV too high. Nine of the alloy channels weren't compared, SiGe among them. The channel's gap, which the barrier for electrons subtracts, is unchecked, as are the density, the permittivity and the bonds.", "properties": {}}, "caveats": ["The potential feels no long-range field, and it sets where the ions near the interface end up, and so the interface's dipole. Melting eight pairs again in r²SCAN moved their mean barriers by up to 0.7 eV, and the standard errors leave that out.", "A stack has a gap if r²SCAN gives it over 0.3 eV at its one k-point. The others are averaged in, and the mean is unsound if they are the majority.", "By our own rule, a cell is partly crystallised if its cations' strongest Bragg peak is over half a perfect crystal's. Glassy ones have 0.15 to 0.4 of it, and some lie between.", "The hybrid's gaps of these glasses can miss those of real films by about 2 eV either way. Silica's is 9.9 eV against a measured 8.9 (Afanas'ev and Stesmans, 2000)."], "this_stack": {"electron_barrier_ev": 0.253, "hole_barrier_ev": 3.059, "r2scan_gap_at_one_k_point_ev": 1.162}, "mean_of_all_stacks": {"electron_barrier_ev": 0.401, "hole_barrier_ev": 2.91, "percent_with_a_gap": 100.0}, "partly_crystallised": false, "strongest_bragg_peak_of_the_cations": 0.174, "mean_atom_of_the_channel_faces": {"bonds_to_insulator_anions": 2.438, "bonds_to_insulator_cations": 0.562, "bonds_along_the_face": 0.0, "share_with_under_four_bonds": 0.0}, "largest_force_left_ev_angstrom": 0.054, "quench_ps": 15.0, "structure_from_learned_potential": {"lattice_angstrom": [[11.81, 0.0, 0.0], [0.0, 11.81, 0.0], [0.0, 0.0, 33.826]], "sites_fractional": [["In", 0.0, 0.9925, 0.4312], ["In", 0.2812, 0.2789, 0.4308], ["In", 0.044, 0.5184, 0.4396], ["In", 0.2735, 0.7541, 0.4545], ["In", 0.5012, 0.9729, 0.4342], ["In", 0.7291, 0.2642, 0.4342], ["In", 0.5255, 0.5608, 0.4499], ["In", 0.7609, 0.7634, 0.4384], ["P", 0.1354, 0.3854, 0.3892], ["P", 0.3886, 0.126, 0.3944], ["P", 0.1382, 0.8636, 0.3969], ["P", 0.3874, 0.6444, 0.3974], ["P", 0.6132, 0.3978, 0.394], ["P", 0.8743, 0.1364, 0.3954], ["P", 0.6385, 0.8773, 0.3889], ["P", 0.8866, 0.6248, 0.3991], ["In", 0.0039, 0.2555, 0.3498], ["In", 0.2517, 0.9998, 0.3518], ["In", 0.0049, 0.7521, 0.3512], ["In", 0.2644, 0.5164, 0.3506], ["In", 0.5063, 0.2579, 0.3495], ["In", 0.7586, 0.0103, 0.3486], ["In", 0.505, 0.7541, 0.3487], ["In", 0.7557, 0.5035, 0.3514], ["P", 0.125, 0.125, 0.3055], ["P", 0.375, 0.375, 0.3055], ["P", 0.125, 0.625, 0.3055], ["P", 0.375, 0.875, 0.3055], ["P", 0.625, 0.125, 0.3055], ["P", 0.875, 0.375, 0.3055], ["P", 0.625, 0.625, 0.3055], ["P", 0.875, 0.875, 0.3055], ["In", 0.0, 0.0, 0.2619], ["In", 0.25, 0.25, 0.2619], ["In", 0.0, 0.5, 0.2619], ["In", 0.25, 0.75, 0.2619], ["In", 0.5, 0.0, 0.2619], ["In", 0.75, 0.25, 0.2619], ["In", 0.5, 0.5, 0.2619], ["In", 0.75, 0.75, 0.2619], ["P", 0.125, 0.375, 0.2182], ["P", 0.375, 0.125, 0.2182], ["P", 0.125, 0.875, 0.2182], ["P", 0.375, 0.625, 0.2182], ["P", 0.625, 0.375, 0.2182], ["P", 0.875, 0.125, 0.2182], ["P", 0.625, 0.875, 0.2182], ["P", 0.875, 0.625, 0.2182], ["In", 0.0, 0.25, 0.1746], ["In", 0.25, 0.0, 0.1746], ["In", 0.0, 0.75, 0.1746], ["In", 0.25, 0.5, 0.1746], ["In", 0.5, 0.25, 0.1746], ["In", 0.75, 0.0, 0.1746], ["In", 0.5, 0.75, 0.1746], ["In", 0.75, 0.5, 0.1746], ["P", 0.125, 0.125, 0.1309], ["P", 0.375, 0.375, 0.1309], ["P", 0.125, 0.625, 0.1309], ["P", 0.375, 0.875, 0.1309], ["P", 0.625, 0.125, 0.1309], ["P", 0.875, 0.375, 0.1309], ["P", 0.625, 0.625, 0.1309], ["P", 0.875, 0.875, 0.1309], ["In", 0.0012, 0.9977, 0.0891], ["In", 0.2526, 0.2512, 0.0876], ["In", 0.9984, 0.4992, 0.0868], ["In", 0.2548, 0.7466, 0.0876], ["In", 0.503, 0.9991, 0.0874], ["In", 0.7517, 0.2485, 0.0868], ["In", 0.5039, 0.5033, 0.0834], ["In", 0.7416, 0.7473, 0.0846], ["P", 0.1293, 0.3758, 0.0438], ["P", 0.3868, 0.1354, 0.0452], ["P", 0.1274, 0.874, 0.0463], ["P", 0.3816, 0.64, 0.0383], ["P", 0.641, 0.3781, 0.0401], ["P", 0.8694, 0.1095, 0.0456], ["P", 0.6104, 0.8692, 0.0423], ["P", 0.86, 0.6041, 0.0423], ["In", 0.0147, 0.2228, 0.0094], ["In", 0.2602, 0.0029, 0.0085], ["In", 0.9799, 0.7545, 0.0112], ["In", 0.2339, 0.5279, 0.0028], ["In", 0.5211, 0.2484, 0.9981], ["In", 0.7399, 0.9901, 0.9991], ["In", 0.4708, 0.7897, 0.9858], ["In", 0.7973, 0.4429, 0.9885], ["O", 0.394, 0.3448, 0.8921], ["Ga", 0.1101, 0.6187, 0.9339], ["O", 0.8429, 0.0765, 0.6304], ["O", 0.0205, 0.4942, 0.4993], ["O", 0.1962, 0.0599, 0.7364], ["O", 0.4506, 0.8296, 0.5405], ["Ga", 0.7604, 0.678, 0.5584], ["Ga", 0.8644, 0.9377, 0.8028], ["O", 0.6499, 0.1437, 0.5732], ["O", 0.1766, 0.5547, 0.6393], ["Ga", 0.6218, 0.0995, 0.5184], ["O", 0.8355, 0.5679, 0.592], ["O", 0.362, 0.9138, 0.4662], ["Ga", 0.87, 0.2101, 0.7519], ["O", 0.0898, 0.5245, 0.7171], ["O", 0.8162, 0.4419, 0.9257], ["O", 0.8313, 0.5908, 0.5177], ["O", 0.0856, 0.6316, 0.9871], ["Ga", 0.0489, 0.0199, 0.7439], ["Ga", 0.5798, 0.6837, 0.9149], ["O", 0.7709, 0.1749, 0.8999], ["Ga", 0.0373, 0.7887, 0.8808], ["O", 0.4221, 0.9973, 0.6093], ["Ga", 0.542, 0.3204, 0.7888], ["O", 0.5639, 0.0189, 0.7298], ["O", 0.8042, 0.8057, 0.8175], ["O", 0.4326, 0.5073, 0.7512], ["O", 0.8383, 0.2723, 0.8002], ["O", 0.9005, 0.3021, 0.9722], ["Ga", 0.3106, 0.7483, 0.8963], ["O", 0.7508, 0.6754, 0.9225], ["O", 0.8049, 0.3459, 0.5498], ["O", 0.9555, 0.331, 0.7229], ["Ga", 0.7267, 0.1759, 0.6198], ["Zn", 0.0167, 0.0946, 0.6185], ["Ga", 0.972, 0.5744, 0.5474], ["O", 0.2213, 0.5136, 0.9409], ["Ga", 0.09, 0.3703, 0.5219], ["O", 0.0301, 0.4399, 0.5722], ["O", 0.9633, 0.9708, 0.7017], ["Ga", 0.501, 0.4321, 0.7088], ["Zn", 0.2739, 0.0706, 0.5905], ["O", 0.1909, 0.0499, 0.6419], ["Ga", 0.3038, 0.4343, 0.7686], ["O", 0.4181, 0.6941, 0.9316], ["Ga", 0.3012, 0.8027, 0.5574], ["Zn", 0.2834, 0.3604, 0.9373], ["O", 0.1418, 0.1158, 0.9847], ["Ga", 0.2785, 0.7984, 0.719], ["O", 0.0094, 0.2548, 0.6129], ["O", 0.1697, 0.3143, 0.6687], ["Ga", 0.4883, 0.6618, 0.7405], ["Ga", 0.8588, 0.3493, 0.6787], ["O", 0.7482, 0.9081, 0.6829], ["O", 0.8099, 0.4999, 0.6973], ["O", 0.9942, 0.1377, 0.7732], ["O", 0.6239, 0.4602, 0.4917], ["Ga", 0.6039, 0.8866, 0.7066], ["O", 0.1065, 0.1757, 0.8424], ["Ga", 0.3235, 0.2851, 0.6526], ["Ga", 0.8352, 0.0429, 0.683], ["O", 0.3463, 0.9187, 0.6891], ["O", 0.3671, 0.9286, 0.9648], ["O", 0.2374, 0.4223, 0.5314], ["Zn", 0.9359, 0.5284, 0.7379], ["Ga", 0.1212, 0.8202, 0.8032], ["O", 0.0235, 0.9283, 0.6166], ["O", 0.3158, 0.0879, 0.819], ["O", 0.7791, 0.3199, 0.6322], ["O", 0.1649, 0.2759, 0.4752], ["Ga", 0.5848, 0.7835, 0.5151], ["Ga", 0.2995, 0.4996, 0.4903], ["O", 0.5824, 0.7061, 0.8593], ["O", 0.1195, 0.9121, 0.8476], ["O", 0.556, 0.3057, 0.7328], ["Ga", 0.8699, 0.0276, 0.8992], ["O", 0.5739, 0.9608, 0.4918], ["O", 0.78, 0.0806, 0.5081], ["O", 0.4173, 0.595, 0.5017], ["O", 0.0166, 0.2314, 0.5287], ["Zn", 0.1575, 0.8748, 0.6398], ["O", 0.0261, 0.7125, 0.8279], ["O", 0.9896, 0.6256, 0.8994], ["O", 0.5818, 0.5643, 0.7015], ["O", 0.1543, 0.2773, 0.9218], ["O", 0.5717, 0.1743, 0.8032], ["Ga", 0.6307, 0.0443, 0.7797], ["Ga", 0.955, 0.8352, 0.582], ["O", 0.2271, 0.5569, 0.7859], ["O", 0.6102, 0.0994, 0.9794], ["O", 0.2364, 0.1855, 0.5499], ["Ga", 0.199, 0.0456, 0.8512], ["O", 0.4668, 0.1031, 0.5376], ["O", 0.8902, 0.0426, 0.8438], ["O", 0.2419, 0.7921, 0.7718], ["O", 0.4647, 0.3768, 0.5468], ["Zn", 0.4938, 0.5481, 0.5527], ["O", 0.2452, 0.7025, 0.85], ["Zn", 0.9403, 0.8041, 0.7114], ["Ga", 0.8395, 0.5729, 0.8974], ["Ga", 0.2723, 0.06, 0.6882], ["O", 0.7233, 0.6723, 0.6573], ["O", 0.6081, 0.7135, 0.4654], ["O", 0.6219, 0.7532, 0.7338], ["O", 0.9414, 0.5249, 0.7954], ["O", 0.8531, 0.6846, 0.7441], ["Ga", 0.5085, 0.1221, 0.5978], ["O", 0.7417, 0.8131, 0.5208], ["Ga", 0.1039, 0.311, 0.8723], ["O", 0.2612, 0.9572, 0.5465], ["O", 0.6055, 0.289, 0.9417], ["O", 0.0238, 0.7047, 0.5679], ["O", 0.3971, 0.3865, 0.4636], ["Ga", 0.9463, 0.183, 0.8289], ["O", 0.1046, 0.0269, 0.4801], ["Ga", 0.52, 0.3406, 0.4976], ["Zn", 0.8102, 0.423, 0.8186], ["O", 0.8526, 0.8471, 0.9846], ["O", 0.208, 0.5786, 0.4557], ["O", 0.9797, 0.1211, 0.9203], ["O", 0.4193, 0.5461, 0.8378], ["O", 0.5955, 0.1422, 0.6472], ["Ga", 0.3953, 0.9861, 0.9148], ["O", 0.2083, 0.3207, 0.753], ["Ga", 0.5085, 0.3977, 0.9252], ["O", 0.8735, 0.8903, 0.4572], ["O", 0.3962, 0.4195, 0.6695], ["O", 0.6075, 0.6657, 0.5548], ["Zn", 0.8617, 0.221, 0.5147], ["Ga", 0.4075, 0.9698, 0.5172], ["O", 0.1607, 0.7634, 0.9173], ["O", 0.5052, 0.0851, 0.898], ["Zn", 0.2528, 0.1768, 0.7769], ["Ga", 0.783, 0.8234, 0.9356], ["Ga", 0.1397, 0.1533, 0.508], ["Ga", 0.1293, 0.1245, 0.9313], ["Ga", 0.1084, 0.3673, 0.7143], ["O", 0.3991, 0.8719, 0.8751], ["O", 0.9649, 0.9231, 0.5369], ["O", 0.2459, 0.0497, 0.9042], ["O", 0.1466, 0.7807, 0.69], ["O", 0.2121, 0.7606, 0.5141], ["Ga", 0.1044, 0.3907, 0.623], ["O", 0.8006, 0.8065, 0.5941], ["O", 0.3839, 0.3342, 0.803], ["Ga", 0.8634, 0.5807, 0.645], ["Ga", 0.51, 0.8225, 0.834], ["O", 0.2633, 0.3868, 0.6069], ["Ga", 0.8958, 0.3605, 0.5939], ["Zn", 0.5437, 0.6437, 0.6502], ["O", 0.4568, 0.7308, 0.7906], ["Zn", 0.5356, 0.1627, 0.6992], ["O", 0.9155, 0.8667, 0.9016], ["O", 0.6291, 0.4322, 0.8129], ["O", 0.6081, 0.807, 0.9476], ["Ga", 0.7265, 0.638, 0.7129], ["Ga", 0.409, 0.8742, 0.6393], ["O", 0.5572, 0.8254, 0.6537], ["O", 0.8383, 0.3436, 0.4719], ["Ga", 0.3245, 0.5188, 0.6312], ["O", 0.292, 0.7969, 0.6129], ["Zn", 0.0942, 0.5508, 0.8209], ["Ga", 0.87, 0.6706, 0.8078], ["Zn", 0.4716, 0.0932, 0.8405], ["O", 0.6035, 0.2181, 0.4803], ["Ga", 0.7759, 0.4459, 0.5078], ["Ga", 0.3409, 0.4171, 0.8495], ["O", 0.9572, 0.6888, 0.6676], ["Ga", 0.328, 0.6578, 0.8085], ["O", 0.8023, 0.1867, 0.7038], ["O", 0.7838, 0.5688, 0.8457], ["O", 0.3861, 0.6987, 0.7022], ["O", 0.5612, 0.9579, 0.8185], ["Ga", 0.6378, 0.1341, 0.9261], ["Ga", 0.1019, 0.6321, 0.6771], ["Ga", 0.5793, 0.5478, 0.8466], ["O", 0.0049, 0.8935, 0.7737], ["O", 0.1816, 0.428, 0.8504], ["O", 0.947, 0.3141, 0.8688], ["O", 0.7488, 0.9818, 0.932], ["O", 0.782, 0.0319, 0.769], ["O", 0.3692, 0.18, 0.691], ["Ga", 0.8339, 0.934, 0.5081], ["O", 0.4454, 0.5883, 0.6099], ["O", 0.4133, 0.3805, 0.9713], ["Ga", 0.7215, 0.8204, 0.6386], ["O", 0.958, 0.4439, 0.6456], ["Ga", 0.326, 0.3118, 0.562], ["Ga", 0.8691, 0.2851, 0.9178], ["O", 0.5774, 0.5222, 0.9026], ["O", 0.3874, 0.2207, 0.6066], ["Zn", 0.1185, 0.8987, 0.5165]]}, "structure_after_r2scan": {"lattice_angstrom": [[11.81, 0.0, 0.0], [0.0, 11.81, 0.0], [0.0, 0.0, 33.826]], "sites_fractional": [["In", 0.9924, 0.9897, 0.4292], ["In", 0.2696, 0.2738, 0.4292], ["In", 0.0319, 0.5158, 0.437], ["In", 0.2597, 0.7516, 0.4524], ["In", 0.4918, 0.966, 0.4335], ["In", 0.7157, 0.2556, 0.4319], ["In", 0.5108, 0.5547, 0.4477], ["In", 0.7533, 0.7553, 0.4441], ["P", 0.1289, 0.3833, 0.3878], ["P", 0.3834, 0.1225, 0.3946], ["P", 0.1324, 0.8621, 0.3959], ["P", 0.3786, 0.6448, 0.3961], ["P", 0.6055, 0.397, 0.3931], ["P", 0.8673, 0.1342, 0.3945], ["P", 0.6373, 0.8719, 0.3911], ["P", 0.8771, 0.6249, 0.3993], ["In", 0.9996, 0.2517, 0.3492], ["In", 0.2491, 0.9973, 0.3512], ["In", 0.9996, 0.7484, 0.351], ["In", 0.2614, 0.5137, 0.3501], ["In", 0.5017, 0.2538, 0.3492], ["In", 0.753, 0.0042, 0.3487], ["In", 0.504, 0.7529, 0.3491], ["In", 0.7522, 0.5007, 0.3512], ["P", 0.125, 0.125, 0.3055], ["P", 0.375, 0.375, 0.3055], ["P", 0.125, 0.625, 0.3055], ["P", 0.375, 0.875, 0.3055], ["P", 0.625, 0.125, 0.3055], ["P", 0.875, 0.375, 0.3055], ["P", 0.625, 0.625, 0.3055], ["P", 0.875, 0.875, 0.3055], ["In", 0.0, 0.0, 0.2619], ["In", 0.25, 0.25, 0.2619], ["In", 0.0, 0.5, 0.2619], ["In", 0.25, 0.75, 0.2619], ["In", 0.5, 0.0, 0.2619], ["In", 0.75, 0.25, 0.2619], ["In", 0.5, 0.5, 0.2619], ["In", 0.75, 0.75, 0.2619], ["P", 0.125, 0.375, 0.2182], ["P", 0.375, 0.125, 0.2182], ["P", 0.125, 0.875, 0.2182], ["P", 0.375, 0.625, 0.2182], ["P", 0.625, 0.375, 0.2182], ["P", 0.875, 0.125, 0.2182], ["P", 0.625, 0.875, 0.2182], ["P", 0.875, 0.625, 0.2182], ["In", 0.0, 0.25, 0.1746], ["In", 0.25, 0.0, 0.1746], ["In", 0.0, 0.75, 0.1746], ["In", 0.25, 0.5, 0.1746], ["In", 0.5, 0.25, 0.1746], ["In", 0.75, 0.0, 0.1746], ["In", 0.5, 0.75, 0.1746], ["In", 0.75, 0.5, 0.1746], ["P", 0.125, 0.125, 0.1309], ["P", 0.375, 0.375, 0.1309], ["P", 0.125, 0.625, 0.1309], ["P", 0.375, 0.875, 0.1309], ["P", 0.625, 0.125, 0.1309], ["P", 0.875, 0.375, 0.1309], ["P", 0.625, 0.625, 0.1309], ["P", 0.875, 0.875, 0.1309], ["In", 0.0012, 0.9973, 0.0891], ["In", 0.2519, 0.2504, 0.0877], ["In", 0.9997, 0.4981, 0.0865], ["In", 0.2546, 0.7455, 0.0872], ["In", 0.5034, 0.998, 0.0872], ["In", 0.7515, 0.2476, 0.0869], ["In", 0.5042, 0.5028, 0.0837], ["In", 0.7413, 0.7469, 0.0845], ["P", 0.13, 0.3741, 0.0427], ["P", 0.3828, 0.1316, 0.0445], ["P", 0.1236, 0.8707, 0.0455], ["P", 0.3822, 0.6377, 0.0375], ["P", 0.6358, 0.3737, 0.0394], ["P", 0.8674, 0.107, 0.045], ["P", 0.6087, 0.8664, 0.0414], ["P", 0.8562, 0.5988, 0.042], ["In", 0.0135, 0.2212, 0.0095], ["In", 0.2551, 0.9997, 0.0079], ["In", 0.9766, 0.7493, 0.0109], ["In", 0.2409, 0.5198, 0.0007], ["In", 0.5138, 0.244, 0.9975], ["In", 0.7381, 0.9874, 0.9985], ["In", 0.4654, 0.7874, 0.9854], ["In", 0.7938, 0.4351, 0.9902], ["O", 0.3766, 0.3373, 0.8897], ["Ga", 0.1027, 0.6128, 0.9356], ["O", 0.826, 0.0728, 0.6307], ["O", 0.0059, 0.4885, 0.4966], ["O", 0.1744, 0.0575, 0.7352], ["O", 0.4328, 0.8256, 0.5397], ["Ga", 0.7462, 0.676, 0.5529], ["Ga", 0.8422, 0.926, 0.8008], ["O", 0.6338, 0.1299, 0.5723], ["O", 0.1624, 0.5514, 0.6354], ["Ga", 0.6058, 0.0929, 0.5172], ["O", 0.8197, 0.5669, 0.5864], ["O", 0.3493, 0.9109, 0.4649], ["Ga", 0.8597, 0.2206, 0.7488], ["O", 0.0695, 0.5257, 0.7128], ["O", 0.8024, 0.432, 0.927], ["O", 0.8132, 0.5842, 0.5124], ["O", 0.0892, 0.6282, 0.9888], ["Ga", 0.0274, 0.0148, 0.7436], ["Ga", 0.5677, 0.6764, 0.9131], ["O", 0.7585, 0.1683, 0.8999], ["Ga", 0.0282, 0.782, 0.8824], ["O", 0.402, 0.9929, 0.6095], ["Ga", 0.5263, 0.3148, 0.7864], ["O", 0.5419, 0.0129, 0.7271], ["O", 0.7849, 0.791, 0.8146], ["O", 0.4194, 0.5023, 0.7483], ["O", 0.8212, 0.2705, 0.7982], ["O", 0.8964, 0.2948, 0.9716], ["Ga", 0.2997, 0.7396, 0.8955], ["O", 0.7367, 0.6671, 0.9216], ["O", 0.7877, 0.3386, 0.5475], ["O", 0.9394, 0.3317, 0.7188], ["Ga", 0.7088, 0.1692, 0.6185], ["Zn", 0.9978, 0.0854, 0.6187], ["Ga", 0.9535, 0.5674, 0.5437], ["O", 0.2134, 0.5064, 0.9389], ["Ga", 0.0763, 0.3644, 0.5183], ["O", 0.0141, 0.4334, 0.5691], ["O", 0.945, 0.9693, 0.7003], ["Ga", 0.4862, 0.4285, 0.7054], ["Zn", 0.2558, 0.0666, 0.5891], ["O", 0.1695, 0.0468, 0.6404], ["Ga", 0.2907, 0.4302, 0.7661], ["O", 0.4079, 0.6877, 0.9305], ["Ga", 0.284, 0.7966, 0.5558], ["Zn", 0.2667, 0.3505, 0.9356], ["O", 0.1362, 0.1114, 0.9833], ["Ga", 0.2535, 0.7946, 0.7185], ["O", 0.9964, 0.246, 0.61], ["O", 0.1517, 0.3129, 0.6664], ["Ga", 0.4678, 0.6579, 0.7367], ["Ga", 0.8415, 0.3505, 0.6749], ["O", 0.7279, 0.9052, 0.6789], ["O", 0.792, 0.4991, 0.6916], ["O", 0.9724, 0.136, 0.7713], ["O", 0.6057, 0.4555, 0.4918], ["Ga", 0.5861, 0.8825, 0.7035], ["O", 0.0882, 0.1663, 0.8394], ["Ga", 0.3049, 0.2802, 0.6505], ["Ga", 0.814, 0.0404, 0.6835], ["O", 0.3204, 0.9131, 0.6875], ["O", 0.3603, 0.9248, 0.9636], ["O", 0.223, 0.4163, 0.5286], ["Zn", 0.9166, 0.5438, 0.7332], ["Ga", 0.101, 0.8172, 0.8037], ["O", 0.0005, 0.9176, 0.6178], ["O", 0.2994, 0.0846, 0.8171], ["O", 0.7648, 0.3124, 0.629], ["O", 0.1507, 0.2679, 0.4731], ["Ga", 0.5668, 0.783, 0.5125], ["Ga", 0.2847, 0.496, 0.488], ["O", 0.566, 0.6954, 0.8569], ["O", 0.107, 0.9052, 0.8486], ["O", 0.5389, 0.3022, 0.7303], ["Ga", 0.8569, 0.0179, 0.8975], ["O", 0.5603, 0.9515, 0.4924], ["O", 0.7635, 0.076, 0.5057], ["O", 0.4018, 0.5912, 0.4996], ["O", 0.0003, 0.227, 0.526], ["Zn", 0.1409, 0.8712, 0.6377], ["O", 0.0136, 0.7046, 0.8299], ["O", 0.9777, 0.6208, 0.9032], ["O", 0.5632, 0.5612, 0.6957], ["O", 0.1389, 0.2683, 0.9191], ["O", 0.5542, 0.1677, 0.8003], ["Ga", 0.6103, 0.0354, 0.7771], ["Ga", 0.9352, 0.8312, 0.5805], ["O", 0.2109, 0.5522, 0.7826], ["O", 0.6059, 0.0956, 0.979], ["O", 0.2202, 0.1801, 0.5482], ["Ga", 0.1848, 0.04, 0.8499], ["O", 0.4496, 0.0972, 0.5363], ["O", 0.8667, 0.0342, 0.8415], ["O", 0.2201, 0.7872, 0.7716], ["O", 0.4495, 0.3686, 0.5448], ["Zn", 0.4827, 0.5429, 0.5483], ["O", 0.232, 0.6953, 0.8495], ["Zn", 0.9243, 0.8029, 0.6995], ["Ga", 0.8307, 0.563, 0.9004], ["Ga", 0.2505, 0.0563, 0.6871], ["O", 0.7051, 0.6707, 0.6505], ["O", 0.5885, 0.7089, 0.4639], ["O", 0.6005, 0.7476, 0.7298], ["O", 0.9229, 0.5284, 0.7905], ["O", 0.8368, 0.6927, 0.7311], ["Ga", 0.4899, 0.1153, 0.5963], ["O", 0.7335, 0.8045, 0.5131], ["Ga", 0.0861, 0.3002, 0.8699], ["O", 0.2433, 0.9513, 0.546], ["O", 0.5849, 0.2802, 0.9394], ["O", 0.9992, 0.7047, 0.5604], ["O", 0.3836, 0.3829, 0.4616], ["Ga", 0.9252, 0.1739, 0.8269], ["O", 0.0931, 0.0195, 0.4792], ["Ga", 0.5041, 0.3335, 0.4955], ["Zn", 0.7929, 0.4171, 0.8184], ["O", 0.8463, 0.8391, 0.9833], ["O", 0.1942, 0.5765, 0.4538], ["O", 0.9692, 0.1084, 0.918], ["O", 0.3959, 0.5375, 0.835], ["O", 0.5767, 0.1396, 0.6457], ["Ga", 0.3836, 0.9783, 0.913], ["O", 0.19, 0.3203, 0.7506], ["Ga", 0.4897, 0.3907, 0.9238], ["O", 0.8708, 0.8874, 0.4564], ["O", 0.3796, 0.4143, 0.6667], ["O", 0.5928, 0.667, 0.5528], ["Zn", 0.8465, 0.2152, 0.5115], ["Ga", 0.3879, 0.965, 0.5162], ["O", 0.1519, 0.7575, 0.9176], ["O", 0.4943, 0.0762, 0.8961], ["Zn", 0.2328, 0.1745, 0.7753], ["Ga", 0.7701, 0.8152, 0.9356], ["Ga", 0.1239, 0.1471, 0.5065], ["Ga", 0.1174, 0.1152, 0.9303], ["Ga", 0.0921, 0.3697, 0.7116], ["O", 0.3864, 0.8634, 0.8736], ["O", 0.9501, 0.9286, 0.5378], ["O", 0.2354, 0.0445, 0.9025], ["O", 0.1214, 0.7779, 0.689], ["O", 0.1968, 0.7564, 0.5122], ["Ga", 0.0885, 0.3861, 0.6195], ["O", 0.7774, 0.8099, 0.5888], ["O", 0.3675, 0.3279, 0.8003], ["Ga", 0.8477, 0.5759, 0.6392], ["Ga", 0.4936, 0.8136, 0.8318], ["O", 0.2467, 0.3812, 0.6042], ["Ga", 0.8837, 0.3463, 0.59], ["Zn", 0.5391, 0.631, 0.6413], ["O", 0.4388, 0.724, 0.7882], ["Zn", 0.5151, 0.1583, 0.6976], ["O", 0.9008, 0.8571, 0.8992], ["O", 0.6118, 0.428, 0.8116], ["O", 0.5972, 0.8012, 0.9452], ["Ga", 0.7068, 0.6389, 0.7062], ["Ga", 0.3881, 0.8673, 0.6383], ["O", 0.5374, 0.8214, 0.6509], ["O", 0.8221, 0.3374, 0.4699], ["Ga", 0.3097, 0.5129, 0.628], ["O", 0.2721, 0.7908, 0.6114], ["Zn", 0.0778, 0.5411, 0.8164], ["Ga", 0.8604, 0.661, 0.8146], ["Zn", 0.4559, 0.0867, 0.8388], ["O", 0.5874, 0.2105, 0.4787], ["Ga", 0.7582, 0.4384, 0.5053], ["Ga", 0.3199, 0.4079, 0.8474], ["O", 0.9458, 0.6861, 0.6566], ["Ga", 0.3075, 0.6558, 0.806], ["O", 0.7829, 0.1844, 0.7037], ["O", 0.7843, 0.5559, 0.8482], ["O", 0.3575, 0.693, 0.7017], ["O", 0.542, 0.9501, 0.8163], ["Ga", 0.625, 0.1263, 0.9254], ["Ga", 0.0862, 0.6298, 0.6721], ["Ga", 0.551, 0.5384, 0.8451], ["O", 0.9876, 0.8939, 0.7757], ["O", 0.1612, 0.4173, 0.8464], ["O", 0.9295, 0.3036, 0.8675], ["O", 0.7377, 0.9735, 0.9308], ["O", 0.7582, 0.0104, 0.7657], ["O", 0.3484, 0.1756, 0.6895], ["Ga", 0.8248, 0.9332, 0.5061], ["O", 0.4296, 0.5807, 0.6053], ["O", 0.3962, 0.3762, 0.9701], ["Ga", 0.6984, 0.8215, 0.6335], ["O", 0.9412, 0.4388, 0.6411], ["Ga", 0.3104, 0.3062, 0.5595], ["Ga", 0.8566, 0.2774, 0.918], ["O", 0.5586, 0.5141, 0.9005], ["O", 0.3707, 0.2155, 0.6051], ["Zn", 0.0998, 0.8912, 0.5157]]}, "definitions": "The barrier for holes is the channel's valence edge less the insulator's, and that for electrons is the insulator's conduction edge less the channel's. By our own rule, the glass's valence edge passes over one filled level for every 20 anions, which in oxides usually puts it 0.2 to 0.7 eV under the highest, and with nitrogen can put it further. Its conduction edge passes over up to as many empty levels that are spread over fewer than ten atoms.", "run_times": ["r²SCAN and HSE06 on the channel's crystal in our DFT code (8 atoms): 28 s on 16 vCPUs (AMD EPYC).", "melt, quench and vibrations of the glass with PET-MAD, 6 runs (132 atoms): 1,485 to 2,927 s each on 4 vCPUs (AMD EPYC, Intel Xeon).", "r²SCAN relaxation of the glass in our DFT code, 6 runs (132 atoms): 307 to 552 s each on 16 vCPUs (Intel Xeon).", "levels of the glass in our DFT code, once with HSE06 and twice with dielectric-dependent PBE0, 6 runs (132 atoms): 483 to 1,425 s each on 16 vCPUs (AMD EPYC, Intel Xeon).", "melt and quench of the insulator on the channel with PET-MAD, 10 runs (280 atoms): 836 to 1,885 s each on 16 vCPUs (AMD EPYC, Intel Xeon).", "r²SCAN relaxation of the stack in our DFT code, 10 runs (280 atoms): 402 to 756 s each on 16 vCPUs (Intel Xeon)."]}